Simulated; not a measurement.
{"formula": "NaI", "space_group": "Fm-3m", "property": "the optical frequencies, with the atoms that move in each", "method": {"name": "lattice dynamics at Γ, starting from the crystal as relaxed in r²SCAN+D3", "program": "our DFT code", "run_in": "r²SCAN+D3", "as_run": ["Our DFT code calculated the vibrations at Γ by perturbation theory in r²SCAN+D3, for the relaxed crystal."], "in_general": "The harmonic frequencies at the zone centre of the primitive cell are calculated in the ground state's own method and magnetic order, for a metal or an insulator. They leave out the longitudinal shift, anharmonicity and the rest of the zone, so they can't show that a crystal is stable. Against 15 or more crystals' measurements, r²SCAN's and HSE06's highest frequency was typically 2 or 3% off, more if soft. Our DFT code gives the force constants, or VASP the forces on displaced atoms, from which our own scripts take them. The scripts impose the crystal's symmetry and the acoustic sum rule, and find the modes."}, "notes": ["Our DFT code calculated the vibrations at Γ by perturbation theory in r²SCAN+D3, for the relaxed crystal."], "values": {"lowest_optical_vibration_at_Γ_in_cm⁻¹": 126, "highest_vibration_at_Γ_without_the_longitudinal_shift_in_cm⁻¹": 126}, "structure": {"cell": {"a": 6.39}, "sites": [["Na", "4a", 0, 0, 0], ["I", "4b", 0.5, 0.5, 0.5]], "relaxed_in": "r²SCAN+D3", "starting_structure": "a measured one from the Crystallography Open Database"}, "notes_on_the_results": {"notes": ["Optical vibrations at Γ in cm⁻¹: 126 (×3). Its kinetic energy is 85% Na and 15% I. In a polar crystal these are the transverse frequencies.", "Each element's frequency in cm⁻¹, if one of its atoms moved in every primitive cell, all in step, with the other atoms held, as a root mean square over sites and directions: Na 116 and I 49. The root mean square of all the frequencies at Γ, with the three acoustic ones as zero, is 89 cm⁻¹."]}, "run_times": {"this_calculation": ["Our DFT code, r²SCAN+D3 DFPT Γ-point phonons with their ground state (2 atoms, 5×5×5 k-mesh): 5 s on 4 vCPUs (Intel Xeon)."]}}